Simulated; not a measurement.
{"material": "amorphous P₂Zr₂O₉ on Si", "family": "amorphous insulators on silicon, germanium and other cubic channels", "design": {"channel": "Si", "host": "P", "guest": "Zr", "share": 0.5, "nitrogen": 0}, "what": "one cell of amorphous P₂Zr₂O₉", "formula": "Zr16O72P16", "method": "Quenched from the melt with the learned potential PET-MAD, which also gave the vibrations, and relaxed with its cell in r²SCAN (our DFT code). The gap with vibrations is from one snapshot, so its difference from the gap at rest is noisy. A gap is at Γ. It passes over one filled level for every 20 anions, and up to as many empty ones that are spread over fewer than ten atoms. The optical permittivity is from r²SCAN in VASP.", "check_against_measurements": {"summary": "This method failed its check, against internal photoemission from one group on 12 channels and photoemission from seven groups on silicon. Between channels, a change in the insulator's conduction edge over the channel's valence edge was 0.68 eV off (root mean square), where 0.5 was allowed and predicting no change gives 0.70. A change of insulator was 0.69 eV off for electrons, against 0.64, and 0.87 for holes, against 0.92. Without silica, both were about twice as far off as predicting no change. Against internal photoemission, the conduction edges of insulators other than silica lay 0.5 eV too low on silicon, on average, and 0.5 eV too high on germanium. Barriers for holes were 0.7 eV too high on average, and Al₂O₃'s and HfO₂'s on silicon 0.9 to 2.3 eV too high. Nine of the alloy channels weren't compared, SiGe among them. The channel's gap, which the barrier for electrons subtracts, is unchecked, as are the density, the permittivity and the bonds.", "properties": {}}, "caveats": ["By our own rule, a cell is partly crystallised if its cations' strongest Bragg peak is over half a perfect crystal's. Glassy ones have 0.15 to 0.4 of it, and some lie between.", "The hybrid's gaps of these glasses can miss those of real films by about 2 eV either way. Silica's is 9.9 eV against a measured 8.9 (Afanas'ev and Stesmans, 2000)."], "quench_ps": 14.1, "partly_crystallised": false, "density_g_cm3": 3.1, "optical_permittivity_zz": 2.752, "gap_ev": {"r2scan": 4.894, "hse06": 6.033, "dielectric_dependent_pbe0": 7.968, "dielectric_dependent_pbe0_with_vibrations": 7.938}, "cations": {"P": {"anions_around": 4.0, "median_bond_angstrom": 1.533}, "Zr": {"anions_around": 6.0, "median_bond_angstrom": 2.126}}, "largest_force_left_ev_angstrom": 0.046, "structure_from_learned_potential": {"lattice_angstrom": [[11.83, 0.0, 0.0], [0.0, 11.83, 0.0], [0.0, 0.0, 11.83]], "sites_fractional": [["P", 0.829, 0.8137, 0.5009], ["O", 0.1039, 0.3657, 0.9529], ["O", 0.0738, 0.4039, 0.2296], ["P", 0.2888, 0.9619, 0.6929], ["O", 0.5947, 0.4236, 0.7541], ["O", 0.3767, 0.3967, 0.6446], ["O", 0.3769, 0.3529, 0.9209], ["O", 0.6718, 0.2019, 0.6359], ["O", 0.8692, 0.7474, 0.4009], ["O", 0.8843, 0.2401, 0.3285], ["O", 0.8985, 0.7591, 0.178], ["O", 0.6761, 0.2427, 0.3844], ["O", 0.8324, 0.9053, 0.8309], ["O", 0.3302, 0.7574, 0.8533], ["Zr", 0.767, 0.6958, 0.2582], ["P", 0.5615, 0.1704, 0.4079], ["O", 0.3153, 0.0362, 0.5889], ["O", 0.4169, 0.2038, 0.0496], ["P", 0.6418, 0.6504, 0.5063], ["Zr", 0.8771, 0.0755, 0.8568], ["O", 0.8141, 0.9416, 0.4864], ["P", 0.405, 0.3321, 0.0509], ["Zr", 0.9163, 0.3388, 0.1797], ["O", 0.1682, 0.4065, 0.5988], ["O", 0.4284, 0.7512, 0.1142], ["O", 0.2379, 0.4796, 0.7873], ["O", 0.1614, 0.6201, 0.5435], ["Zr", 0.2268, 0.9657, 0.4528], ["O", 0.9348, 0.6156, 0.011], ["O", 0.858, 0.4258, 0.0485], ["O", 0.1653, 0.6109, 0.0329], ["O", 0.2695, 0.8128, 0.4557], ["Zr", 0.3591, 0.1704, 0.8762], ["P", 0.2072, 0.9275, 0.1728], ["O", 0.7277, 0.7381, 0.7757], ["O", 0.5151, 0.7092, 0.7503], ["O", 0.2805, 0.4961, 0.4366], ["O", 0.9019, 0.5, 0.2838], ["Zr", 0.0374, 0.7149, 0.1109], ["P", 0.0609, 0.2454, 0.9649], ["O", 0.4937, 0.2448, 0.4848], ["P", 0.8261, 0.5457, 0.0099], ["Zr", 0.5352, 0.3047, 0.6585], ["Zr", 0.6128, 0.9803, 0.2456], ["O", 0.9459, 0.0214, 0.994], ["O", 0.2433, 0.2691, 0.7523], ["P", 0.6049, 0.0106, 0.9496], ["O", 0.7045, 0.848, 0.265], ["O", 0.6683, 0.5761, 0.6063], ["Zr", 0.7198, 0.052, 0.597], ["Zr", 0.2368, 0.4729, 0.9634], ["P", 0.7171, 0.8603, 0.8007], ["Zr", 0.2802, 0.7404, 0.0159], ["O", 0.0626, 0.4715, 0.428], ["O", 0.0722, 0.9946, 0.496], ["O", 0.6928, 0.6068, 0.3978], ["O", 0.2784, 0.0245, 0.8051], ["O", 0.9711, 0.2226, 0.8743], ["O", 0.0914, 0.9759, 0.1464], ["O", 0.255, 0.9819, 0.2806], ["O", 0.0802, 0.6171, 0.2641], ["O", 0.5091, 0.4017, 0.0871], ["O", 0.7037, 0.7707, 0.5314], ["O", 0.7797, 0.5375, 0.8904], ["O", 0.1613, 0.1596, 0.9567], ["O", 0.1122, 0.8103, 0.9772], ["O", 0.2774, 0.9402, 0.0614], ["Zr", 0.1018, 0.9804, 0.9613], ["O", 0.1816, 0.8958, 0.6649], ["O", 0.4653, 0.1983, 0.7595], ["O", 0.0056, 0.2331, 0.0821], ["O", 0.5797, 0.6194, 0.9346], ["O", 0.7471, 0.2748, 0.1828], ["O", 0.5745, 0.6729, 0.2219], ["O", 0.6332, 0.8842, 0.9046], ["O", 0.6041, 0.0569, 0.4604], ["O", 0.0352, 0.9972, 0.8005], ["O", 0.4822, 0.8644, 0.286], ["O", 0.7383, 0.5918, 0.0989], ["O", 0.5138, 0.1325, 0.2951], ["O", 0.3953, 0.8795, 0.6997], ["O", 0.1985, 0.7954, 0.1837], ["P", 0.0314, 0.5047, 0.2986], ["Zr", 0.5247, 0.5772, 0.0723], ["O", 0.4879, 0.0404, 0.9112], ["O", 0.3824, 0.6753, 0.3078], ["O", 0.3684, 0.5825, 0.0029], ["O", 0.7021, 0.0856, 0.9079], ["P", 0.1697, 0.5002, 0.5031], ["O", 0.608, 0.9967, 0.0787], ["P", 0.2624, 0.385, 0.7014], ["P", 0.766, 0.2062, 0.29], ["Zr", 0.0008, 0.9469, 0.6408], ["P", 0.4653, 0.7458, 0.2409], ["O", 0.8757, 0.0653, 0.6708], ["O", 0.7512, 0.08, 0.2734], ["O", 0.3338, 0.6833, 0.6528], ["O", 0.5153, 0.6757, 0.4968], ["P", 0.3964, 0.749, 0.7419], ["O", 0.2982, 0.3805, 0.1062], ["O", 0.9104, 0.8016, 0.6029], ["Zr", 0.3355, 0.6632, 0.4801], ["Zr", 0.6455, 0.5798, 0.7852], ["O", 0.6649, 0.9332, 0.7047]]}, "structure_after_r2scan": {"lattice_angstrom": [[11.826, 0.293, 0.029], [0.293, 11.874, -0.115], [0.029, -0.115, 11.861]], "sites_fractional": [["P", 0.8287, 0.8088, 0.5003], ["O", 0.1048, 0.3625, 0.95], ["O", 0.0747, 0.4011, 0.2354], ["P", 0.2935, 0.9631, 0.6883], ["O", 0.5987, 0.4289, 0.7551], ["O", 0.3778, 0.4016, 0.6466], ["O", 0.3749, 0.3537, 0.9162], ["O", 0.6763, 0.203, 0.6328], ["O", 0.8704, 0.7377, 0.4015], ["O", 0.8771, 0.2324, 0.3226], ["O", 0.891, 0.7599, 0.1786], ["O", 0.6672, 0.2472, 0.3725], ["O", 0.8396, 0.9042, 0.8304], ["O", 0.3325, 0.7692, 0.854], ["Zr", 0.7654, 0.6908, 0.2586], ["P", 0.5596, 0.175, 0.406], ["O", 0.3153, 0.0316, 0.5817], ["O", 0.4195, 0.207, 0.0441], ["P", 0.646, 0.6499, 0.5094], ["Zr", 0.8734, 0.0783, 0.8622], ["O", 0.8071, 0.935, 0.4811], ["P", 0.4059, 0.3348, 0.0452], ["Zr", 0.9181, 0.3391, 0.1862], ["O", 0.1716, 0.4103, 0.5931], ["O", 0.4181, 0.7396, 0.1174], ["O", 0.2288, 0.4811, 0.7853], ["O", 0.1643, 0.6244, 0.5497], ["Zr", 0.217, 0.9619, 0.4558], ["O", 0.9387, 0.6144, 0.0106], ["O", 0.8723, 0.4249, 0.0497], ["O", 0.1642, 0.6133, 0.0327], ["O", 0.2677, 0.8093, 0.4607], ["Zr", 0.3642, 0.172, 0.8698], ["P", 0.1986, 0.9217, 0.1775], ["O", 0.7368, 0.7367, 0.7762], ["O", 0.5201, 0.7092, 0.7546], ["O", 0.2825, 0.4991, 0.4335], ["O", 0.9013, 0.5048, 0.2866], ["Zr", 0.0324, 0.7184, 0.1104], ["P", 0.061, 0.2456, 0.9649], ["O", 0.4948, 0.2505, 0.4886], ["P", 0.834, 0.5436, 0.0111], ["Zr", 0.5393, 0.3096, 0.6607], ["Zr", 0.6078, 0.9794, 0.2499], ["O", 0.9388, 0.0284, 0.0008], ["O", 0.2462, 0.2715, 0.7444], ["P", 0.6049, 0.0076, 0.9535], ["O", 0.698, 0.8452, 0.2768], ["O", 0.6768, 0.5746, 0.6068], ["Zr", 0.7209, 0.0489, 0.5965], ["Zr", 0.2312, 0.473, 0.9598], ["P", 0.7254, 0.8598, 0.8004], ["Zr", 0.2757, 0.7386, 0.0125], ["O", 0.0642, 0.4838, 0.4288], ["O", 0.0616, 0.987, 0.5049], ["O", 0.693, 0.6054, 0.3977], ["O", 0.2859, 0.0319, 0.7968], ["O", 0.9666, 0.2228, 0.8798], ["O", 0.081, 0.9723, 0.1529], ["O", 0.2449, 0.9751, 0.285], ["O", 0.0766, 0.6159, 0.2586], ["O", 0.5093, 0.4012, 0.0783], ["O", 0.7056, 0.7677, 0.5347], ["O", 0.7874, 0.533, 0.8921], ["O", 0.1606, 0.1549, 0.9535], ["O", 0.1066, 0.8116, 0.9779], ["O", 0.2684, 0.935, 0.0665], ["Zr", 0.0968, 0.9827, 0.9702], ["O", 0.187, 0.8988, 0.6669], ["O", 0.4734, 0.2019, 0.7586], ["O", 0.0124, 0.2356, 0.0852], ["O", 0.5851, 0.6194, 0.9377], ["O", 0.7463, 0.2853, 0.1772], ["O", 0.576, 0.6727, 0.2163], ["O", 0.6414, 0.883, 0.9056], ["O", 0.6115, 0.062, 0.4535], ["O", 0.0351, 0.9967, 0.8091], ["O", 0.4749, 0.8657, 0.2782], ["O", 0.7455, 0.5907, 0.1003], ["O", 0.5037, 0.1343, 0.299], ["O", 0.4004, 0.8769, 0.6944], ["O", 0.1933, 0.7908, 0.185], ["P", 0.0314, 0.5079, 0.2988], ["Zr", 0.5189, 0.5761, 0.0674], ["O", 0.4894, 0.0386, 0.9084], ["O", 0.3891, 0.676, 0.3144], ["O", 0.3662, 0.5816, 0.9876], ["O", 0.6997, 0.0831, 0.9168], ["P", 0.1726, 0.5066, 0.5023], ["O", 0.601, 0.9904, 0.0812], ["P", 0.2618, 0.3875, 0.6982], ["P", 0.7591, 0.2085, 0.2782], ["Zr", 0.0022, 0.9375, 0.6515], ["P", 0.4637, 0.7443, 0.2412], ["O", 0.874, 0.0583, 0.6734], ["O", 0.7415, 0.0852, 0.2531], ["O", 0.3386, 0.6814, 0.6584], ["O", 0.5184, 0.6777, 0.5044], ["P", 0.4003, 0.7509, 0.744], ["O", 0.2992, 0.3881, 0.1025], ["O", 0.9106, 0.8004, 0.6016], ["Zr", 0.3404, 0.6613, 0.485], ["Zr", 0.6543, 0.5811, 0.7866], ["O", 0.6709, 0.9332, 0.7061]]}, "run_times": ["r²SCAN and HSE06 on the channel's crystal in our DFT code (8 atoms): 26 s on 16 vCPUs (Intel Xeon).", "melt, quench and vibrations of the glass with PET-MAD, 6 runs (104 atoms): 822 to 900 s each on 4 vCPUs (Intel Xeon).", "r²SCAN relaxation of the glass in our DFT code, 6 runs (104 atoms): 122 to 902 s each on 16 vCPUs (AMD EPYC, Intel Xeon).", "levels of the glass in our DFT code, once with HSE06 and twice with dielectric-dependent PBE0, 6 runs (104 atoms): 188 to 591 s each on 16 vCPUs (AMD EPYC, Intel Xeon).", "melt and quench of the insulator on the channel with PET-MAD, 10 runs (221 atoms): 608 to 1,240 s each on 16 vCPUs (AMD EPYC, Intel Xeon).", "r²SCAN relaxation of the stack in our DFT code, 10 runs (221 atoms): 130 to 341 s each on 16 vCPUs (AMD EPYC, Intel Xeon)."]}